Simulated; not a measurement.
{"formula": "CdGeAsP", "space_group": "Cc", "property": "effective masses", "method": {"name": "r²SCAN without spin–orbit coupling or phonons, as the bare bands' conductivity masses, averaged over each edge's carriers at 300 K", "program": "The DFT code and BoltzTraP2 26.3.1", "known_error": "In our tests against HSE06 with spin–orbit coupling, r²SCAN's mean masses were 8% off for the electrons of 12 semiconductors and 13% off for the holes of nine, which were mostly too light."}, "notes": ["A carrier's mass is the harmonic mean over directions.", "The distance to the next band is the least at one k-point, among the states within 0.1 eV of the edge."], "structure": {"cell": {"a": 8.302, "b": 8.304, "c": 6.871, "beta": 126.49}, "sites": [["Cd", "4a", 0, 0.1343, 0], ["Ge", "4a", 0.0128, 0.3795, 0.5005], ["As", "4a", 0.1481, 0.1378, 0.7493], ["P", "4a", 0.1182, 0.3931, 0.2513]], "relaxed_in": "r²SCAN", "starting_structure": "a calculated one from the Open Quantum Materials Database"}, "values": {"electron_mass_mₑ": 0.068, "electron_masses_by_direction_mₑ": {"at 10° from the normal to the ab plane": 0.058, "at 10° from a": 0.074, "along b": 0.074}, "electron_density_of_states_mass_mₑ": 0.062, "effective_density_of_conduction_states_at_300_K_per_cm3": 3.9e+17, "conduction_bottom_at": "Γ", "distance_to_the_next_conduction_band_eV": 0.79, "hole_mass_mₑ": 0.25, "hole_masses_by_direction_mₑ": {"at 19° from the normal to the ab plane": 0.13, "along b": 0.43, "at 19° from a": 0.47}, "hole_density_of_states_mass_mₑ": 0.29, "effective_density_of_valence_states_at_300_K_per_cm3": 4e+18, "valence_top_at": "Γ", "distance_to_the_next_valence_band_eV": 0.17}, "ground_state": {"method": "r²SCAN", "program": "dft", "energy_above_hull_meV_per_atom": 3, "magnetic_order": "none"}, "notes_on_the_results": {"notes": ["The remaining notes are on the crystal's structure and ground state.", "At its size, the gap in r²SCAN is typically 20 to 40% too narrow, by our tests, and can be under half the real one."]}, "run_times": {"this_property": ["r²SCAN single point with band energies (8 atoms, 128 k-points, bands at 88 k-points): 18 s on 4 vCPUs (AMD EPYC).", "r²SCAN single point with band energies, 4 runs (8 atoms, 128 k-points): from 14 s (bands at 320 k-points) to 21 s (bands at 288 k-points) on 16 vCPUs (AMD EPYC), summing to 70 s.", "BoltzTraP2, band interpolation and Boltzmann transport (8 atoms, 4 bands, 603 irreducible k-points): 7 s on 4 vCPUs (AMD EPYC).", "Together these used 20 vCPU-minutes."]}}